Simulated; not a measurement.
{"formula": "Fe2(PO4)Cl", "space_group": "C2/c", "property": "a calculation that gave no result", "of": {"calculation": "magnetocrystalline anisotropy", "settings": {"functional": "r2SCAN", "self-consistent": false}}, "method": {"name": "magnetocrystalline anisotropy, for the crystal as relaxed in r²SCAN+U (U = 2.5 eV on Fe)", "program": "dft"}, "notes": ["The remaining notes are on the crystal's structure and ground state.", "In our tests on oxides, the gap in r²SCAN with a U missed measured ones by 0.5 eV on average, and was about as often too wide as too narrow.", "r²SCAN+U can choose the wrong magnetic order, or give one to a crystal that really has none."], "caution": "The crystal's structure or ground state is in some doubt; see the notes after the results.", "structure": {"cell": {"a": 13.681, "b": 9.248, "c": 9.347, "beta": 132.18}, "sites": [["Fe", "4a", 0, 0, 0], ["Fe", "4e", 0, 0.2845, 0.25], ["Fe", "8f", 0.1884, 0.2569, 0.1777], ["P", "8f", 0.2299, 0.0119, 0.4798], ["O", "8f", 0.1287, 0.1016, 0.289], ["O", "8f", 0.1487, 0.064, 0.0181], ["O", "8f", 0.1705, 0.3846, 0.351], ["O", "8f", 0.1976, 0.4049, 0.0413], ["Cl", "8f", 0.0695, 0.2723, 0.5742]], "relaxed_in": "r²SCAN+U (U = 2.5 eV on Fe)", "starting_structure": "a measured one from the Crystallography Open Database"}, "ground_state": {"method": "r²SCAN+U", "program": "dft", "energy_above_hull_meV_per_atom": 0, "magnetic_order": "ferrimagnetic", "kind_of_order_is_decided_in_this_method": false}, "notes_on_the_results": {"notes": ["The anisotropy is not settled, since the spins' response to spin–orbit coupling comes out unstable. An unstable response may be the method's fault, or the calculated collinear order may be no minimum.", "The remaining notes are on the crystal's structure and ground state.", "The magnetic order is undecided, since the lowest states are too close to rank with confidence."]}, "run_times": {"this_calculation": ["r²SCAN single point with force-theorem magnetic anisotropy, stopped by an error, 3 runs (32 atoms, 3×3×3 k-mesh, spin-polarised): 2.5 to 5.3 min each on 16 vCPUs (AMD EPYC), summing to 11 min."]}}